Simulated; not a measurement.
{"material": "amorphous Ta₀.₅Y₀.₅O₁.₄₅N₀.₃₆ on 4H-SiC", "family": "amorphous insulators on GaN and silicon carbide", "design": {"channel": "4H-SiC", "host": "Ta", "guest": "Y", "share": 0.5, "nitrogen": 0.2}, "what": "one periodic stack of amorphous Ta₀.₅Y₀.₅O₁.₄₅N₀.₃₆ and 4H-SiC(0001), with two interfaces", "formula": "Ta16Y16C120H24N14O55Si120", "method": "Quenched from the melt with the learned potential PET-MAD, and partly relaxed in r²SCAN with the channel's inner planes held. The barriers use this stack's line-up, HSE06 edges for the channel, and dielectric-dependent PBE0 edges for the vibrating glass. The channel is two mirrored halves, whose backs are capped with hydrogen and face each other across a gap.", "check_against_measurements": {"summary": "Barriers for holes were compared with 18 photoemission values from three groups, mostly of simple oxides on GaN. A change of insulator within one group's values was 0.63 eV off, against 1.03 eV for predicting no change, but among the metal oxides alone it was hardly better than predicting no change. Barriers for electrons failed the same check (1.6 eV off, no better than no change), and oxynitrides, the interface's own dipole and the other properties are unchecked.", "properties": {"barrier for holes": {"bar": "missed, with an error in a change of 0.63 eV, where 0.5 was allowed and predicting no change gives 1.03", "least_change_taken_as_resolved": "0.65 eV"}}, "failed": {"barrier for electrons": "an error in a change of 1.63 eV, against a bar of 0.50 and 1.60 for predicting no change"}}, "known_limit": "Against 12 measured cases on GaN and SiC, ten of this method's conduction edges were within about 0.8 eV, as often high as low. MgO's was about 3 eV too low, and that of an oxide of Al and Ti 1.5 eV too high. So a change in the barrier for electrons between insulators was no better than predicting none.", "caveats": ["By our own rule, a cell is partly crystallised if its cations' strongest Bragg peak is over half a perfect crystal's. Glassy ones have 0.15 to 0.4 of it, and some lie between.", "The hybrid's gaps of these glasses can miss those of real films by about 2 eV either way. Silica's is 9.9 eV against a measured 8.9 (Afanas'ev and Stesmans, 2000), and MgO's barriers on GaN are 2.3 eV for holes and 0.1 for electrons, against a measured 1.2 and 2.8 (Supardan and colleagues, 2019)."], "quench_ps": 13.8, "partly_crystallised": false, "strongest_bragg_peak_of_the_cations": 0.294, "barriers_ev": {"electrons": -0.506, "holes": 2.001}, "r2scan_gap_at_one_k_point_ev": 1.878, "largest_force_left_ev_angstrom": 0.1, "structure_from_learned_potential": {"lattice_angstrom": [[9.228, 5.328, 0.0], [-9.228, 5.328, 0.0], [0.0, 0.0, 44.085]], "sites_fractional": [["Si", 0.0084, 0.4992, 0.6204], ["Si", 0.1654, 0.8299, 0.6215], ["Si", 0.0069, 0.0023, 0.6225], ["Si", 0.17, 0.3328, 0.6222], ["Si", 0.3375, 0.6702, 0.6224], ["Si", 0.3417, 0.1752, 0.6233], ["Si", 0.5049, 0.5045, 0.6233], ["Si", 0.6656, 0.8357, 0.6219], ["Si", 0.5029, 0.0044, 0.6207], ["Si", 0.6743, 0.3406, 0.6235], ["Si", 0.8377, 0.6739, 0.6198], ["Si", 0.8365, 0.1688, 0.6214], ["C", 0.1723, 0.6683, 0.607], ["C", 0.3344, 0.0023, 0.6086], ["C", 0.1721, 0.1684, 0.6078], ["C", 0.3368, 0.5034, 0.6085], ["C", 0.5013, 0.8365, 0.6073], ["C", 0.507, 0.3389, 0.6083], ["C", 0.6681, 0.6708, 0.6073], ["C", 0.8365, 0.0007, 0.6085], ["C", 0.6697, 0.171, 0.6078], ["C", 0.8398, 0.5044, 0.6079], ["C", 0.0046, 0.8373, 0.6062], ["C", 0.003, 0.3315, 0.6066], ["Si", 0.1679, 0.667, 0.5644], ["Si", 0.3332, 0.0006, 0.5651], ["Si", 0.1677, 0.1668, 0.565], ["Si", 0.3338, 0.5007, 0.5652], ["Si", 0.4998, 0.8334, 0.5644], ["Si", 0.5012, 0.3342, 0.5652], ["Si", 0.6663, 0.6672, 0.5646], ["Si", 0.834, 0.9999, 0.565], ["Si", 0.6669, 0.1677, 0.5647], ["Si", 0.8339, 0.5003, 0.5648], ["Si", 0.001, 0.8344, 0.5642], ["Si", 0.0004, 0.3326, 0.5643], ["C", 0.1667, 0.5, 0.5504], ["C", 0.3333, 0.8333, 0.5504], ["C", 0.1667, 1.0, 0.5504], ["C", 0.3333, 0.3333, 0.5504], ["C", 0.5, 0.6667, 0.5504], ["C", 0.5, 0.1667, 0.5504], ["C", 0.6667, 0.5, 0.5504], ["C", 0.8333, 0.8333, 0.5504], ["C", 0.6667, 1.0, 0.5504], ["C", 0.8333, 0.3333, 0.5504], ["C", 0.0, 0.6667, 0.5504], ["C", 0.0, 0.1667, 0.5504], ["Si", 0.1667, 0.5, 0.5074], ["Si", 0.3333, 0.8333, 0.5074], ["Si", 0.1667, 1.0, 0.5074], ["Si", 0.3333, 0.3333, 0.5074], ["Si", 0.5, 0.6667, 0.5074], ["Si", 0.5, 0.1667, 0.5074], ["Si", 0.6667, 0.5, 0.5074], ["Si", 0.8333, 0.8333, 0.5074], ["Si", 0.6667, 1.0, 0.5074], ["Si", 0.8333, 0.3333, 0.5074], ["Si", 0.0, 0.6667, 0.5074], ["Si", 0.0, 0.1667, 0.5074], ["C", 0.1667, 0.6667, 0.4931], ["C", 0.3333, 0.0, 0.4931], ["C", 0.1667, 0.1667, 0.4931], ["C", 0.3333, 0.5, 0.4931], ["C", 0.5, 0.8333, 0.4931], ["C", 0.5, 0.3333, 0.4931], ["C", 0.6667, 0.6667, 0.4931], ["C", 0.8333, 0.0, 0.4931], ["C", 0.6667, 0.1667, 0.4931], ["C", 0.8333, 0.5, 0.4931], ["C", 0.0, 0.8333, 0.4931], ["C", 0.0, 0.3333, 0.4931], ["Si", 0.1667, 0.6667, 0.4503], ["Si", 0.3333, 0.0, 0.4503], ["Si", 0.1667, 0.1667, 0.4503], ["Si", 0.3333, 0.5, 0.4503], ["Si", 0.5, 0.8333, 0.4503], ["Si", 0.5, 0.3333, 0.4503], ["Si", 0.6667, 0.6667, 0.4503], ["Si", 0.8333, 0.0, 0.4503], ["Si", 0.6667, 0.1667, 0.4503], ["Si", 0.8333, 0.5, 0.4503], ["Si", 0.0, 0.8333, 0.4503], ["Si", 0.0, 0.3333, 0.4503], ["C", 1.0, 0.5, 0.4361], ["C", 0.1667, 0.8333, 0.4361], ["C", 0.0, 0.0, 0.4361], ["C", 0.1667, 0.3333, 0.4361], ["C", 0.3333, 0.6667, 0.4361], ["C", 0.3333, 0.1667, 0.4361], ["C", 0.5, 0.5, 0.4361], ["C", 0.6667, 0.8333, 0.4361], ["C", 0.5, 1.0, 0.4361], ["C", 0.6667, 0.3333, 0.4361], ["C", 0.8333, 0.6667, 0.4361], ["C", 0.8333, 0.1667, 0.4361], ["Si", 1.0, 0.5, 0.3932], ["Si", 0.1667, 0.8333, 0.3932], ["Si", 0.0, 0.0, 0.3932], ["Si", 0.1667, 0.3333, 0.3932], ["Si", 0.3333, 0.6667, 0.3932], ["Si", 0.3333, 0.1667, 0.3932], ["Si", 0.5, 0.5, 0.3932], ["Si", 0.6667, 0.8333, 0.3932], ["Si", 0.5, 1.0, 0.3932], ["Si", 0.6667, 0.3333, 0.3932], ["Si", 0.8333, 0.6667, 0.3932], ["Si", 0.8333, 0.1667, 0.3932], ["C", 0.1667, 0.6667, 0.3789], ["C", 0.3333, 0.0, 0.3789], ["C", 0.1667, 0.1667, 0.3789], ["C", 0.3333, 0.5, 0.3789], ["C", 0.5, 0.8333, 0.3789], ["C", 0.5, 0.3333, 0.3789], ["C", 0.6667, 0.6667, 0.3789], ["C", 0.8333, 0.0, 0.3789], ["C", 0.6667, 0.1667, 0.3789], ["C", 0.8333, 0.5, 0.3789], ["C", 0.0, 0.8333, 0.3789], ["C", 0.0, 0.3333, 0.3789], ["H", 0.1667, 0.6667, 0.3546], ["H", 0.3333, 0.0, 0.3546], ["H", 0.1667, 0.1667, 0.3546], ["H", 0.3333, 0.5, 0.3546], ["H", 0.5, 0.8333, 0.3546], ["H", 0.5, 0.3333, 0.3546], ["H", 0.6667, 0.6667, 0.3546], ["H", 0.8333, 0.0, 0.3546], ["H", 0.6667, 0.1667, 0.3546], ["H", 0.8333, 0.5, 0.3546], ["H", 0.0, 0.8333, 0.3546], ["H", 0.0, 0.3333, 0.3546], ["Si", 0.9976, 0.4969, 0.0005], ["Si", 0.1547, 0.8279, 0.9966], ["Si", 0.0003, 0.0084, 0.999], ["Si", 0.166, 0.337, 0.0013], ["Si", 0.3306, 0.669, 0.9988], ["Si", 0.3336, 0.1729, 1.0], ["Si", 0.4964, 0.5039, 0.001], ["Si", 0.6677, 0.8373, 0.0002], ["Si", 0.501, 0.0014, 0.9984], ["Si", 0.6656, 0.3369, 0.9999], ["Si", 0.8303, 0.6647, 0.9994], ["Si", 0.8327, 0.1691, 0.0001], ["C", 0.164, 0.6678, 0.0135], ["C", 0.3305, 0.9998, 0.0113], ["C", 0.1672, 0.1701, 0.0146], ["C", 0.3307, 0.5036, 0.0148], ["C", 0.4994, 0.8357, 0.0136], ["C", 0.4993, 0.3373, 0.0145], ["C", 0.6655, 0.6687, 0.0138], ["C", 0.8328, 0.0034, 0.0144], ["C", 0.665, 0.1676, 0.0136], ["C", 0.8325, 0.5011, 0.0146], ["C", 0.9957, 0.8364, 0.0131], ["C", 0.9984, 0.332, 0.015], ["Si", 0.1662, 0.6672, 0.0564], ["Si", 0.3327, 0.9994, 0.0559], ["Si", 0.1667, 0.1669, 0.0572], ["Si", 0.3327, 0.5008, 0.0573], ["Si", 0.4997, 0.8339, 0.0567], ["Si", 0.4999, 0.3341, 0.0572], ["Si", 0.6669, 0.6672, 0.057], ["Si", 0.8334, 0.0006, 0.0571], ["Si", 0.6661, 0.1664, 0.0568], ["Si", 0.8333, 0.5005, 0.0571], ["Si", 0.9996, 0.8339, 0.0563], ["Si", 0.9997, 0.333, 0.0575], ["C", 0.1667, 0.5, 0.0713], ["C", 0.3333, 0.8333, 0.0713], ["C", 0.1667, 1.0, 0.0713], ["C", 0.3333, 0.3333, 0.0713], ["C", 0.5, 0.6667, 0.0713], ["C", 0.5, 0.1667, 0.0713], ["C", 0.6667, 0.5, 0.0713], ["C", 0.8333, 0.8333, 0.0713], ["C", 0.6667, 1.0, 0.0713], ["C", 0.8333, 0.3333, 0.0713], ["C", 0.0, 0.6667, 0.0713], ["C", 0.0, 0.1667, 0.0713], ["Si", 0.1667, 0.5, 0.1142], ["Si", 0.3333, 0.8333, 0.1142], ["Si", 0.1667, 1.0, 0.1142], ["Si", 0.3333, 0.3333, 0.1142], ["Si", 0.5, 0.6667, 0.1142], ["Si", 0.5, 0.1667, 0.1142], ["Si", 0.6667, 0.5, 0.1142], ["Si", 0.8333, 0.8333, 0.1142], ["Si", 0.6667, 1.0, 0.1142], ["Si", 0.8333, 0.3333, 0.1142], ["Si", 0.0, 0.6667, 0.1142], ["Si", 0.0, 0.1667, 0.1142], ["C", 0.1667, 0.6667, 0.1285], ["C", 0.3333, 0.0, 0.1285], ["C", 0.1667, 0.1667, 0.1285], ["C", 0.3333, 0.5, 0.1285], ["C", 0.5, 0.8333, 0.1285], ["C", 0.5, 0.3333, 0.1285], ["C", 0.6667, 0.6667, 0.1285], ["C", 0.8333, 0.0, 0.1285], ["C", 0.6667, 0.1667, 0.1285], ["C", 0.8333, 0.5, 0.1285], ["C", 0.0, 0.8333, 0.1285], ["C", 0.0, 0.3333, 0.1285], ["Si", 0.1667, 0.6667, 0.1714], ["Si", 0.3333, 0.0, 0.1714], ["Si", 0.1667, 0.1667, 0.1714], ["Si", 0.3333, 0.5, 0.1714], ["Si", 0.5, 0.8333, 0.1714], ["Si", 0.5, 0.3333, 0.1714], ["Si", 0.6667, 0.6667, 0.1714], ["Si", 0.8333, 0.0, 0.1714], ["Si", 0.6667, 0.1667, 0.1714], ["Si", 0.8333, 0.5, 0.1714], ["Si", 0.0, 0.8333, 0.1714], ["Si", 0.0, 0.3333, 0.1714], ["C", 1.0, 0.5, 0.1855], ["C", 0.1667, 0.8333, 0.1855], ["C", 0.0, 0.0, 0.1855], ["C", 0.1667, 0.3333, 0.1855], ["C", 0.3333, 0.6667, 0.1855], ["C", 0.3333, 0.1667, 0.1855], ["C", 0.5, 0.5, 0.1855], ["C", 0.6667, 0.8333, 0.1855], ["C", 0.5, 1.0, 0.1855], ["C", 0.6667, 0.3333, 0.1855], ["C", 0.8333, 0.6667, 0.1855], ["C", 0.8333, 0.1667, 0.1855], ["Si", 1.0, 0.5, 0.2285], ["Si", 0.1667, 0.8333, 0.2285], ["Si", 0.0, 0.0, 0.2285], ["Si", 0.1667, 0.3333, 0.2285], ["Si", 0.3333, 0.6667, 0.2285], ["Si", 0.3333, 0.1667, 0.2285], ["Si", 0.5, 0.5, 0.2285], ["Si", 0.6667, 0.8333, 0.2285], ["Si", 0.5, 1.0, 0.2285], ["Si", 0.6667, 0.3333, 0.2285], ["Si", 0.8333, 0.6667, 0.2285], ["Si", 0.8333, 0.1667, 0.2285], ["C", 0.1667, 0.6667, 0.2428], ["C", 0.3333, 0.0, 0.2428], ["C", 0.1667, 0.1667, 0.2428], ["C", 0.3333, 0.5, 0.2428], ["C", 0.5, 0.8333, 0.2428], ["C", 0.5, 0.3333, 0.2428], ["C", 0.6667, 0.6667, 0.2428], ["C", 0.8333, 0.0, 0.2428], ["C", 0.6667, 0.1667, 0.2428], ["C", 0.8333, 0.5, 0.2428], ["C", 0.0, 0.8333, 0.2428], ["C", 0.0, 0.3333, 0.2428], ["H", 0.1667, 0.6667, 0.267], ["H", 0.3333, 0.0, 0.267], ["H", 0.1667, 0.1667, 0.267], ["H", 0.3333, 0.5, 0.267], ["H", 0.5, 0.8333, 0.267], ["H", 0.5, 0.3333, 0.267], ["H", 0.6667, 0.6667, 0.267], ["H", 0.8333, 0.0, 0.267], ["H", 0.6667, 0.1667, 0.267], ["H", 0.8333, 0.5, 0.267], ["H", 0.0, 0.8333, 0.267], ["H", 0.0, 0.3333, 0.267], ["N", 0.3244, 0.9157, 0.7772], ["O", 0.8969, 0.0199, 0.9052], ["Ta", 0.8059, 0.0375, 0.8682], ["Ta", 0.1467, 0.1523, 0.8251], ["O", 0.5892, 0.5745, 0.8515], ["Ta", 0.4702, 0.0008, 0.874], ["O", 0.1686, 0.338, 0.9633], ["O", 0.178, 0.2613, 0.911], ["N", 0.3819, 0.9043, 0.718], ["N", 0.2538, 0.91, 0.85], ["O", 0.1457, 0.6459, 0.71], ["O", 0.9083, 0.3693, 0.7796], ["O", 0.993, 0.0339, 0.8516], ["O", 0.8288, 0.172, 0.6585], ["Y", 0.2087, 0.9963, 0.6868], ["O", 0.6635, 0.3352, 0.9635], ["O", 0.6492, 0.8376, 0.6596], ["N", 0.6933, 0.3489, 0.663], ["O", 0.3018, 0.1239, 0.7334], ["O", 0.534, 0.7445, 0.7226], ["Y", 0.0804, 0.0788, 0.7519], ["Ta", 0.9992, 0.1851, 0.9343], ["O", 0.8397, 0.1778, 0.9622], ["Ta", 0.212, 0.7338, 0.7486], ["Ta", 0.3442, 0.3435, 0.9385], ["O", 0.5226, 0.0593, 0.8325], ["N", 0.4225, 0.5229, 0.8012], ["O", 0.3472, 0.2194, 0.8312], ["Ta", 0.6585, 0.5572, 0.8899], ["O", 0.7222, 0.3808, 0.8331], ["Y", 0.9844, 0.6134, 0.9328], ["N", 0.3359, 0.1908, 0.9605], ["O", 0.3531, 0.6912, 0.6614], ["O", 0.5072, 0.0019, 0.9595], ["O", 0.8434, 0.6905, 0.6564], ["Y", 0.1538, 0.4447, 0.6942], ["Y", 0.8366, 0.707, 0.7575], ["O", 0.0228, 0.8992, 0.7182], ["O", 0.6755, 0.8437, 0.9629], ["O", 0.6275, 0.6925, 0.911], ["Y", 0.8253, 0.8386, 0.6886], ["O", 0.0348, 0.6293, 0.8386], ["Ta", 0.523, 0.6959, 0.8251], ["Ta", 0.4454, 0.0792, 0.7464], ["O", 0.763, 0.6158, 0.7112], ["N", 0.1067, 0.2532, 0.7952], ["Ta", 0.6582, 0.9213, 0.7478], ["O", 0.7855, 0.6729, 0.8058], ["Ta", 0.4468, 0.5778, 0.7577], ["O", 0.0345, 0.6956, 0.7617], ["O", 0.9901, 0.4765, 0.9642], ["O", 0.4972, 0.2026, 0.7854], ["Y", 0.8478, 0.8348, 0.9346], ["Y", 0.9502, 0.7925, 0.8377], ["Ta", 0.2087, 0.7126, 0.8617], ["O", 0.5845, 0.2215, 0.7177], ["Y", 0.9408, 0.595, 0.6864], ["N", 0.3728, 0.7053, 0.8456], ["Ta", 0.7375, 0.2316, 0.6886], ["N", 0.2412, 0.5766, 0.763], ["O", 0.825, 0.6551, 0.962], ["N", 0.8327, 0.9283, 0.7517], ["O", 0.3528, 0.1831, 0.6604], ["O", 0.17, 0.3298, 0.6586], ["O", 0.0955, 0.5779, 0.8928], ["N", 0.132, 0.8163, 0.958], ["O", 0.5069, 0.9995, 0.659], ["O", 0.8451, 0.1975, 0.8434], ["Ta", 0.0775, 0.3784, 0.7692], ["O", 0.4742, 0.5011, 0.9639], ["O", 0.7607, 0.4448, 0.9009], ["O", 0.8674, 0.7179, 0.8878], ["O", 0.5535, 0.7846, 0.7821], ["O", 0.361, 0.4542, 0.7236], ["O", 0.3396, 0.6754, 0.9621], ["O", 0.4772, 0.1391, 0.8996], ["O", 0.6378, 0.0762, 0.7634], ["O", 0.0298, 0.4976, 0.6567], ["O", 0.0628, 0.2719, 0.734], ["O", 0.7052, 0.8745, 0.8425], ["Y", 0.7167, 0.2135, 0.8046], ["Y", 0.8931, 0.413, 0.8659], ["N", 0.9982, 0.0388, 0.9604], ["O", 0.1508, 0.8133, 0.6584], ["N", 0.6309, 0.9939, 0.8916], ["Y", 0.6956, 0.2211, 0.9291], ["Ta", 0.4863, 0.8528, 0.6868], ["Ta", 0.334, 0.0275, 0.8121], ["O", 0.484, 0.4019, 0.9066], ["O", 0.8975, 0.3738, 0.7079], ["O", 0.3346, 0.8389, 0.9006], ["N", 0.1283, 0.998, 0.8009], ["Y", 0.5021, 0.7956, 0.9305], ["O", 0.0123, 0.9941, 0.6598], ["O", 0.8968, 0.2597, 0.9042], ["O", 0.5128, 0.5101, 0.6598], ["Y", 0.3139, 0.9936, 0.9377], ["Y", 0.5421, 0.4153, 0.6985], ["Y", 0.5778, 0.4344, 0.8085], ["O", 0.6766, 0.0108, 0.7062], ["O", 0.5936, 0.5241, 0.7586]]}, "structure_after_r2scan": {"lattice_angstrom": [[9.228, 5.328, 0.0], [-9.228, 5.328, 0.0], [0.0, 0.0, 44.085]], "sites_fractional": [["Si", 0.007, 0.4978, 0.6205], ["Si", 0.1643, 0.8283, 0.6214], ["Si", 0.0046, 0.0002, 0.6224], ["Si", 0.1691, 0.3318, 0.6221], ["Si", 0.3363, 0.6684, 0.6218], ["Si", 0.3404, 0.1734, 0.6234], ["Si", 0.5041, 0.5027, 0.6229], ["Si", 0.6646, 0.8335, 0.6215], ["Si", 0.5023, 0.0023, 0.6208], ["Si", 0.6729, 0.3381, 0.6233], ["Si", 0.8369, 0.6715, 0.6198], ["Si", 0.8358, 0.1672, 0.6212], ["C", 0.1709, 0.6668, 0.607], ["C", 0.3341, 0.001, 0.6089], ["C", 0.1709, 0.1669, 0.6081], ["C", 0.3361, 0.5017, 0.6084], ["C", 0.5006, 0.8351, 0.6072], ["C", 0.5055, 0.3367, 0.6083], ["C", 0.6677, 0.669, 0.6073], ["C", 0.8353, 0.9995, 0.6085], ["C", 0.6687, 0.1688, 0.6078], ["C", 0.8387, 0.5025, 0.6079], ["C", 0.0035, 0.8357, 0.6063], ["C", 0.0022, 0.3305, 0.6067], ["Si", 0.1676, 0.6667, 0.5643], ["Si", 0.3331, 0.0003, 0.5651], ["Si", 0.1674, 0.1664, 0.5651], ["Si", 0.3337, 0.5003, 0.5651], ["Si", 0.4998, 0.8333, 0.5643], ["Si", 0.501, 0.3338, 0.5652], ["Si", 0.6664, 0.667, 0.5646], ["Si", 0.8339, 0.9997, 0.5649], ["Si", 0.6668, 0.1674, 0.5647], ["Si", 0.8339, 0.5, 0.5647], ["Si", 0.0008, 0.8341, 0.5642], ["Si", 0.0003, 0.3324, 0.5644], ["C", 0.1667, 0.5, 0.5504], ["C", 0.3333, 0.8333, 0.5504], ["C", 0.1667, 1.0, 0.5504], ["C", 0.3333, 0.3333, 0.5504], ["C", 0.5, 0.6667, 0.5504], ["C", 0.5, 0.1667, 0.5504], ["C", 0.6667, 0.5, 0.5504], ["C", 0.8333, 0.8333, 0.5504], ["C", 0.6667, 1.0, 0.5504], ["C", 0.8333, 0.3333, 0.5504], ["C", 0.0, 0.6667, 0.5504], ["C", 0.0, 0.1667, 0.5504], ["Si", 0.1667, 0.5, 0.5074], ["Si", 0.3333, 0.8333, 0.5074], ["Si", 0.1667, 1.0, 0.5074], ["Si", 0.3333, 0.3333, 0.5074], ["Si", 0.5, 0.6667, 0.5074], ["Si", 0.5, 0.1667, 0.5074], ["Si", 0.6667, 0.5, 0.5074], ["Si", 0.8333, 0.8333, 0.5074], ["Si", 0.6667, 1.0, 0.5074], ["Si", 0.8333, 0.3333, 0.5074], ["Si", 0.0, 0.6667, 0.5074], ["Si", 0.0, 0.1667, 0.5074], ["C", 0.1667, 0.6667, 0.4931], ["C", 0.3333, 0.0, 0.4931], ["C", 0.1667, 0.1667, 0.4931], ["C", 0.3333, 0.5, 0.4931], ["C", 0.5, 0.8333, 0.4931], ["C", 0.5, 0.3333, 0.4931], ["C", 0.6667, 0.6667, 0.4931], ["C", 0.8333, 0.0, 0.4931], ["C", 0.6667, 0.1667, 0.4931], ["C", 0.8333, 0.5, 0.4931], ["C", 0.0, 0.8333, 0.4931], ["C", 0.0, 0.3333, 0.4931], ["Si", 0.1667, 0.6667, 0.4503], ["Si", 0.3333, 0.0, 0.4503], ["Si", 0.1667, 0.1667, 0.4503], ["Si", 0.3333, 0.5, 0.4503], ["Si", 0.5, 0.8333, 0.4503], ["Si", 0.5, 0.3333, 0.4503], ["Si", 0.6667, 0.6667, 0.4503], ["Si", 0.8333, 0.0, 0.4503], ["Si", 0.6667, 0.1667, 0.4503], ["Si", 0.8333, 0.5, 0.4503], ["Si", 0.0, 0.8333, 0.4503], ["Si", 0.0, 0.3333, 0.4503], ["C", 1.0, 0.5, 0.4361], ["C", 0.1667, 0.8333, 0.4361], ["C", 0.0, 0.0, 0.4361], ["C", 0.1667, 0.3333, 0.4361], ["C", 0.3333, 0.6667, 0.4361], ["C", 0.3333, 0.1667, 0.4361], ["C", 0.5, 0.5, 0.4361], ["C", 0.6667, 0.8333, 0.4361], ["C", 0.5, 1.0, 0.4361], ["C", 0.6667, 0.3333, 0.4361], ["C", 0.8333, 0.6667, 0.4361], ["C", 0.8333, 0.1667, 0.4361], ["Si", 1.0, 0.5, 0.3932], ["Si", 0.1667, 0.8333, 0.3932], ["Si", 0.0, 0.0, 0.3932], ["Si", 0.1667, 0.3333, 0.3932], ["Si", 0.3333, 0.6667, 0.3932], ["Si", 0.3333, 0.1667, 0.3932], ["Si", 0.5, 0.5, 0.3932], ["Si", 0.6667, 0.8333, 0.3932], ["Si", 0.5, 1.0, 0.3932], ["Si", 0.6667, 0.3333, 0.3932], ["Si", 0.8333, 0.6667, 0.3932], ["Si", 0.8333, 0.1667, 0.3932], ["C", 0.1667, 0.6667, 0.3789], ["C", 0.3333, 0.0, 0.3789], ["C", 0.1667, 0.1667, 0.3789], ["C", 0.3333, 0.5, 0.3789], ["C", 0.5, 0.8333, 0.3789], ["C", 0.5, 0.3333, 0.3789], ["C", 0.6667, 0.6667, 0.3789], ["C", 0.8333, 0.0, 0.3789], ["C", 0.6667, 0.1667, 0.3789], ["C", 0.8333, 0.5, 0.3789], ["C", 0.0, 0.8333, 0.3789], ["C", 0.0, 0.3333, 0.3789], ["H", 0.1667, 0.6667, 0.3546], ["H", 0.3333, 0.0, 0.3546], ["H", 0.1667, 0.1667, 0.3546], ["H", 0.3333, 0.5, 0.3546], ["H", 0.5, 0.8333, 0.3546], ["H", 0.5, 0.3333, 0.3546], ["H", 0.6667, 0.6667, 0.3546], ["H", 0.8333, 0.0, 0.3546], ["H", 0.6667, 0.1667, 0.3546], ["H", 0.8333, 0.5, 0.3546], ["H", 0.0, 0.8333, 0.3546], ["H", 0.0, 0.3333, 0.3546], ["Si", 0.9962, 0.494, 0.0009], ["Si", 0.1527, 0.8238, 0.9969], ["Si", 0.9977, 0.0043, 0.9989], ["Si", 0.1636, 0.3335, 0.0016], ["Si", 0.3283, 0.6653, 0.9993], ["Si", 0.3319, 0.1697, 1.0], ["Si", 0.4943, 0.5, 0.0011], ["Si", 0.6656, 0.8337, 0.0003], ["Si", 0.5, 0.9983, 0.9986], ["Si", 0.6645, 0.3342, 0.0001], ["Si", 0.8288, 0.6612, 0.9997], ["Si", 0.8311, 0.166, 0.0007], ["C", 0.1625, 0.6647, 0.0138], ["C", 0.3293, 0.997, 0.0112], ["C", 0.1654, 0.1669, 0.0144], ["C", 0.3291, 0.5003, 0.0148], ["C", 0.4978, 0.8326, 0.0136], ["C", 0.4981, 0.3344, 0.0144], ["C", 0.6636, 0.6653, 0.0137], ["C", 0.8307, 0.9999, 0.0144], ["C", 0.6637, 0.1652, 0.0137], ["C", 0.8313, 0.4984, 0.0148], ["C", 0.9942, 0.8334, 0.0131], ["C", 0.9971, 0.3296, 0.0153], ["Si", 0.1659, 0.6666, 0.0566], ["Si", 0.3323, 0.9989, 0.0559], ["Si", 0.1663, 0.1664, 0.0572], ["Si", 0.3323, 0.5001, 0.0574], ["Si", 0.4996, 0.8335, 0.0567], ["Si", 0.4997, 0.3335, 0.0571], ["Si", 0.6663, 0.6663, 0.0569], ["Si", 0.833, 0.9999, 0.0571], ["Si", 0.666, 0.1659, 0.0568], ["Si", 0.8331, 0.5, 0.0572], ["Si", 0.999, 0.8334, 0.0563], ["Si", 0.9996, 0.3326, 0.0576], ["C", 0.1667, 0.5, 0.0713], ["C", 0.3333, 0.8333, 0.0713], ["C", 0.1667, 1.0, 0.0713], ["C", 0.3333, 0.3333, 0.0713], ["C", 0.5, 0.6667, 0.0713], ["C", 0.5, 0.1667, 0.0713], ["C", 0.6667, 0.5, 0.0713], ["C", 0.8333, 0.8333, 0.0713], ["C", 0.6667, 1.0, 0.0713], ["C", 0.8333, 0.3333, 0.0713], ["C", 0.0, 0.6667, 0.0713], ["C", 0.0, 0.1667, 0.0713], ["Si", 0.1667, 0.5, 0.1142], ["Si", 0.3333, 0.8333, 0.1142], ["Si", 0.1667, 1.0, 0.1142], ["Si", 0.3333, 0.3333, 0.1142], ["Si", 0.5, 0.6667, 0.1142], ["Si", 0.5, 0.1667, 0.1142], ["Si", 0.6667, 0.5, 0.1142], ["Si", 0.8333, 0.8333, 0.1142], ["Si", 0.6667, 1.0, 0.1142], ["Si", 0.8333, 0.3333, 0.1142], ["Si", 0.0, 0.6667, 0.1142], ["Si", 0.0, 0.1667, 0.1142], ["C", 0.1667, 0.6667, 0.1285], ["C", 0.3333, 0.0, 0.1285], ["C", 0.1667, 0.1667, 0.1285], ["C", 0.3333, 0.5, 0.1285], ["C", 0.5, 0.8333, 0.1285], ["C", 0.5, 0.3333, 0.1285], ["C", 0.6667, 0.6667, 0.1285], ["C", 0.8333, 0.0, 0.1285], ["C", 0.6667, 0.1667, 0.1285], ["C", 0.8333, 0.5, 0.1285], ["C", 0.0, 0.8333, 0.1285], ["C", 0.0, 0.3333, 0.1285], ["Si", 0.1667, 0.6667, 0.1714], ["Si", 0.3333, 0.0, 0.1714], ["Si", 0.1667, 0.1667, 0.1714], ["Si", 0.3333, 0.5, 0.1714], ["Si", 0.5, 0.8333, 0.1714], ["Si", 0.5, 0.3333, 0.1714], ["Si", 0.6667, 0.6667, 0.1714], ["Si", 0.8333, 0.0, 0.1714], ["Si", 0.6667, 0.1667, 0.1714], ["Si", 0.8333, 0.5, 0.1714], ["Si", 0.0, 0.8333, 0.1714], ["Si", 0.0, 0.3333, 0.1714], ["C", 1.0, 0.5, 0.1855], ["C", 0.1667, 0.8333, 0.1855], ["C", 0.0, 0.0, 0.1855], ["C", 0.1667, 0.3333, 0.1855], ["C", 0.3333, 0.6667, 0.1855], ["C", 0.3333, 0.1667, 0.1855], ["C", 0.5, 0.5, 0.1855], ["C", 0.6667, 0.8333, 0.1855], ["C", 0.5, 1.0, 0.1855], ["C", 0.6667, 0.3333, 0.1855], ["C", 0.8333, 0.6667, 0.1855], ["C", 0.8333, 0.1667, 0.1855], ["Si", 1.0, 0.5, 0.2285], ["Si", 0.1667, 0.8333, 0.2285], ["Si", 0.0, 0.0, 0.2285], ["Si", 0.1667, 0.3333, 0.2285], ["Si", 0.3333, 0.6667, 0.2285], ["Si", 0.3333, 0.1667, 0.2285], ["Si", 0.5, 0.5, 0.2285], ["Si", 0.6667, 0.8333, 0.2285], ["Si", 0.5, 1.0, 0.2285], ["Si", 0.6667, 0.3333, 0.2285], ["Si", 0.8333, 0.6667, 0.2285], ["Si", 0.8333, 0.1667, 0.2285], ["C", 0.1667, 0.6667, 0.2428], ["C", 0.3333, 0.0, 0.2428], ["C", 0.1667, 0.1667, 0.2428], ["C", 0.3333, 0.5, 0.2428], ["C", 0.5, 0.8333, 0.2428], ["C", 0.5, 0.3333, 0.2428], ["C", 0.6667, 0.6667, 0.2428], ["C", 0.8333, 0.0, 0.2428], ["C", 0.6667, 0.1667, 0.2428], ["C", 0.8333, 0.5, 0.2428], ["C", 0.0, 0.8333, 0.2428], ["C", 0.0, 0.3333, 0.2428], ["H", 0.1667, 0.6667, 0.267], ["H", 0.3333, 0.0, 0.267], ["H", 0.1667, 0.1667, 0.267], ["H", 0.3333, 0.5, 0.267], ["H", 0.5, 0.8333, 0.267], ["H", 0.5, 0.3333, 0.267], ["H", 0.6667, 0.6667, 0.267], ["H", 0.8333, 0.0, 0.267], ["H", 0.6667, 0.1667, 0.267], ["H", 0.8333, 0.5, 0.267], ["H", 0.0, 0.8333, 0.267], ["H", 0.0, 0.3333, 0.267], ["N", 0.3154, 0.9031, 0.7767], ["O", 0.8889, 0.0124, 0.9053], ["Ta", 0.7978, 0.0185, 0.8675], ["Ta", 0.1386, 0.1368, 0.8251], ["O", 0.5792, 0.5595, 0.8511], ["Ta", 0.4617, 0.9868, 0.8744], ["O", 0.1635, 0.331, 0.9633], ["O", 0.1724, 0.2528, 0.9111], ["N", 0.3808, 0.8935, 0.7186], ["N", 0.2475, 0.8956, 0.8497], ["O", 0.1444, 0.6392, 0.7093], ["O", 0.902, 0.3552, 0.7808], ["O", 0.9864, 0.0168, 0.8522], ["O", 0.827, 0.1681, 0.6586], ["Y", 0.1974, 0.9924, 0.6861], ["O", 0.6621, 0.3323, 0.9636], ["O", 0.6466, 0.8325, 0.6593], ["N", 0.6895, 0.342, 0.6629], ["O", 0.2949, 0.1119, 0.733], ["O", 0.5294, 0.7326, 0.7223], ["Y", 0.0737, 0.068, 0.7522], ["Ta", 0.9944, 0.179, 0.9346], ["O", 0.8376, 0.1724, 0.9628], ["Ta", 0.2079, 0.7223, 0.7483], ["Ta", 0.3387, 0.3367, 0.9387], ["O", 0.5132, 0.0447, 0.8324], ["N", 0.4128, 0.5068, 0.8006], ["O", 0.3388, 0.2033, 0.8311], ["Ta", 0.6499, 0.5444, 0.8897], ["O", 0.7133, 0.3643, 0.8335], ["Y", 0.9811, 0.607, 0.9333], ["N", 0.3321, 0.1846, 0.9603], ["O", 0.3512, 0.6892, 0.6606], ["O", 0.5055, 0.9971, 0.9597], ["O", 0.842, 0.6849, 0.6565], ["Y", 0.1402, 0.4323, 0.6945], ["Y", 0.8311, 0.6958, 0.7568], ["O", 0.013, 0.8852, 0.718], ["O", 0.6711, 0.8365, 0.9628], ["O", 0.6205, 0.6802, 0.9109], ["Y", 0.8168, 0.8273, 0.6882], ["O", 0.0269, 0.613, 0.8387], ["Ta", 0.513, 0.6781, 0.8247], ["Ta", 0.4394, 0.0681, 0.7457], ["O", 0.7541, 0.6044, 0.711], ["N", 0.0996, 0.2382, 0.7949], ["Ta", 0.6523, 0.9096, 0.748], ["O", 0.7791, 0.6557, 0.8054], ["Ta", 0.4406, 0.5632, 0.7569], ["O", 0.0278, 0.681, 0.7604], ["O", 0.9882, 0.4726, 0.9645], ["O", 0.4905, 0.1888, 0.7852], ["Y", 0.8407, 0.8258, 0.9345], ["Y", 0.9439, 0.7767, 0.8375], ["Ta", 0.2014, 0.6979, 0.8618], ["O", 0.578, 0.21, 0.7174], ["Y", 0.9362, 0.5893, 0.6871], ["N", 0.3631, 0.6867, 0.8456], ["Ta", 0.7316, 0.2232, 0.6882], ["N", 0.2346, 0.5633, 0.7622], ["O", 0.8242, 0.651, 0.9623], ["N", 0.8263, 0.9173, 0.753], ["O", 0.3511, 0.181, 0.6608], ["O", 0.1693, 0.3278, 0.6586], ["O", 0.0875, 0.5664, 0.893], ["N", 0.1298, 0.8081, 0.9583], ["O", 0.5086, 0.9982, 0.6595], ["O", 0.8382, 0.1821, 0.8441], ["Ta", 0.0701, 0.3649, 0.7693], ["O", 0.4707, 0.4944, 0.9637], ["O", 0.7529, 0.4341, 0.9009], ["O", 0.8598, 0.7075, 0.887], ["O", 0.5452, 0.7682, 0.7819], ["O", 0.353, 0.4374, 0.7236], ["O", 0.3342, 0.6686, 0.9625], ["O", 0.475, 0.1277, 0.9001], ["O", 0.6295, 0.0627, 0.7635], ["O", 0.0242, 0.4936, 0.6569], ["O", 0.0524, 0.258, 0.7342], ["O", 0.6987, 0.8582, 0.8412], ["Y", 0.7096, 0.1981, 0.8051], ["Y", 0.8857, 0.4001, 0.8666], ["N", 0.9926, 0.0298, 0.9601], ["O", 0.1499, 0.8122, 0.6584], ["N", 0.6225, 0.9762, 0.8904], ["Y", 0.6898, 0.2133, 0.9303], ["Ta", 0.4835, 0.8461, 0.6863], ["Ta", 0.3277, 0.0144, 0.8119], ["O", 0.4745, 0.3902, 0.9059], ["O", 0.8898, 0.3653, 0.7083], ["O", 0.3266, 0.8262, 0.9008], ["N", 0.1181, 0.9824, 0.8009], ["Y", 0.4955, 0.7835, 0.931], ["O", 0.0065, 0.9895, 0.6599], ["O", 0.8928, 0.2558, 0.9058], ["O", 0.5122, 0.5076, 0.6595], ["Y", 0.3103, 0.9859, 0.9383], ["Y", 0.5316, 0.3997, 0.6966], ["Y", 0.5727, 0.4219, 0.808], ["O", 0.6745, 0.0003, 0.7062], ["O", 0.5872, 0.51, 0.7584]]}, "definitions": "The barrier for holes is the channel's valence edge less the insulator's, and that for electrons is the insulator's conduction edge less the channel's. By our own rule, the glass's valence edge passes over one filled level for every 20 anions, which in oxides usually puts it 0.2 to 0.7 eV under the highest, and with nitrogen can put it further. Its conduction edge passes over up to as many empty levels that are spread over fewer than ten atoms.", "run_times": ["r²SCAN and HSE06 on the channel's crystal (8 atoms): 8 s on 16 vCPUs (Intel Xeon).", "melt, quench and vibrations of the glass with PET-MAD, 6 runs (96 atoms): 1,763 to 1,909 s each on 4 vCPUs (AMD EPYC).", "r²SCAN relaxation of the glass in the DFT code, 6 runs (96 atoms): 224 to 986 s each on 16 vCPUs (Intel Xeon).", "levels of the glass in the DFT code, once with HSE06 and twice with dielectric-dependent PBE0, 6 runs (96 atoms): 315 to 488 s each on 16 vCPUs (Intel Xeon).", "melt and quench of the insulator on the channel with PET-MAD, 10 runs (269 atoms): 802 to 1,471 s each on 16 vCPUs (AMD EPYC, Intel Xeon).", "r²SCAN relaxation of the stack in the DFT code, 10 runs (365 atoms): 210 to 545 s each on 16 vCPUs (Intel Xeon)."]}